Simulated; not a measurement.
{"formula": "RbIn2TiBr6", "space_group": "P-1", "property": "band gap", "method": {"name": "HSE06, without phonons or spin–orbit coupling", "program": "dft", "known_error": "In our tests on 44 magnetic insulators of 3d metals, HSE06 missed the measured gap, mostly an edge of absorption, by 0.7 eV on average, and was usually too wide."}, "notes": ["The least direct gap is taken within one spin.", "HSE06 can hold up moments and open a false gap in a compound that is really a metal, as many with one d electron or a mixed valence are.", "HSE06 with spin–orbit coupling isn't set up here for magnets.", "Spin–orbit coupling, which is left out, may change this gap.", "Coordinates of k are in the reciprocal axes of the conventional cell.", "The remaining notes are on the crystal's structure and ground state.", "r²SCAN+U+rVV10 can choose the wrong magnetic order, or give one to a crystal that really has none.", "A U can give moments to a compound with one d electron that really has none, as it does the metal SrVO₃, and VO₂, whose ions really pair.", "With a U, an order of the d orbitals can distort a crystal far more than it really does."], "caution": "The crystal's structure or ground state is in some doubt; see the notes after the results.", "structure": {"cell": {"a": 7.366, "b": 7.392, "c": 7.421, "alpha": 70.27, "beta": 69.88, "gamma": 70.72}, "sites": [["Rb", "1a", 0, 0, 0], ["In", "2i", 0.2642, 0.2836, 0.2567], ["Ti", "1h", 0.5, 0.5, 0.5], ["Br", "2i", 0.178, 0.6695, 0.3745], ["Br", "2i", 0.3237, 0.6233, 0.8236], ["Br", "2i", 0.3789, 0.1818, 0.6675]], "relaxed_in": "r²SCAN+U+rVV10 (U = 1.4 eV on Ti)", "starting_structure": "a calculated one from the Alexandria database"}, "values": {"band_gap_eV": 2.2, "gap_type": "indirect", "valence_top_at": "zone-boundary point k = (0.5, 0.5, 0.5)", "conduction_bottom_at": "Γ", "least_direct_gap_eV": 2.45, "least_direct_gap_at": "zone-boundary point k = (0.5, 0.5, 0.5)", "band_gap_with_spin_orbit_eV": null, "sizes_of_the_largest_moments_within_atomic_spheres_μB": {"Ti": 0.86}}, "ground_state": {"method": "r²SCAN+U+rVV10", "program": "dft", "energy_above_hull_meV_per_atom": 47, "band_gap_eV": 1.36, "magnetic_order": "ferromagnetic", "kind_of_order_is_decided_in_this_method": false}, "notes_on_the_results": {"notes": ["Both edges belong to the majority spin.", "The remaining notes are on the crystal's structure and ground state.", "The crystal's relaxation moved far from the starting structure.", "The crystal's relaxation began in space group R3 with 10 atoms in the primitive cell, and didn't keep that symmetry.", "The magnetic order is undecided, since the lowest states are too close to rank with confidence. The spins lie 7.4 Å or more apart and hardly couple, so they would be paramagnetic at all but the lowest temperatures.", "The gap depends on the order: in r²SCAN+U+rVV10 and on the same k-points, another state, with opposed spins and no net moment, has a gap that is 0.30 eV wider."]}, "run_times": {"this_property": ["HSE06 single point with band energies (10 atoms, 3×3×3 k-mesh, bands at 7 k-points, spin-polarised): 87 s on 16 vCPUs (Intel Xeon)."]}}